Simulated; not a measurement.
{"formula": "Zr6CrSb2", "space_group": "P-62m", "property": "orbital make-up of the electronic states", "method": {"name": "r²SCAN, with Löwdin's projections of the states", "program": "our DFT code", "known_error": "In our tests on 61 crystals, our DFT code and VASP agreed within 0.05 eV on a centre and 1 point on a share nine times in ten, but another choice of orbitals often changes a share by 10 to 60% of itself, and typically moves a centre by 0.1 eV, or by 0.3 for an early metal's d and 0.7 for a metal's p."}, "notes": ["Our DFT code projects the states on free atoms' orbitals, made orthogonal by Löwdin's method, and our own script averages over energy, so counts and shares are approximate.", "A shell's centre is the mean energy of the middle 80% of its filled states, over all its element's atoms, and its marks are the means around their 10% and 90% points. Its count includes its share of the bonds, so a formally empty shell has one too.", "Energies are from the Fermi level, and states are counted down to −17 eV. A shell may have gaps between its marks, so its centre is a mean and needn't be a level. Weight in a distant band can pull a mark far out, and the centre too.", "Densities of states are of both spins, and are converged to about 5%, except beside narrow peaks and in dips. Those at the Fermi level are averaged over about 0.1 eV, so beside a steep edge they take in its tail.", "The rest of the states lies in shells that aren't named, such as most elements' outer s, or in no orbital, as between the atoms. Most metals' empty p shells aren't projected on, so their neighbours' counts and shares take in part of that weight.", "These states are calculated without spin–orbit coupling, which would split Sb 5p.", "The remaining notes are on the crystal's structure and ground state.", "r²SCAN puts the magnetic metals Cr, Fe and Co too low in energy beside many of their compounds, so one that has been made can seem unstable, most of all where that element is among its competing phases.", "r²SCAN can give a metal moments that are too large, or that the real one lacks, and can choose the wrong order."], "caution": "The crystal's structure or ground state is in some doubt; see the notes after the results.", "structure": {"cell": {"a": 7.783, "c": 3.766}, "sites": [["Zr", "3f", 0.4016, 0, 0], ["Zr", "3g", 0.7559, 0, 0.5], ["Cr", "1a", 0, 0, 0], ["Sb", "2d", "1/3", "2/3", 0.5]], "relaxed_in": "r²SCAN", "starting_structure": "a calculated one from the Alexandria database"}, "values": {"filled_shells": {"Zr 4d": {"electrons_per_atom": 3.1, "centre_eV": -1.57, "lower_mark_eV": -4.1, "upper_mark_eV": -0.3}, "Cr 3d": {"electrons_per_atom": 5.0, "centre_eV": -1.89, "lower_mark_eV": -2.5, "upper_mark_eV": -0.6}, "Sb 5s": {"electrons_per_atom": 1.5, "centre_eV": -10.17, "lower_mark_eV": -10.8, "upper_mark_eV": -8.1}, "Sb 5p": {"electrons_per_atom": 3.7, "centre_eV": -3.54, "lower_mark_eV": -4.9, "upper_mark_eV": -1.5}}, "states_at_the_fermi_level_per_eV_per_atom": 0.73, "mean_states_per_eV_per_atom_in_ranges_from_the_fermi_level": {"−1.5 to 0 eV": 1.08, "−0.3 to 0 eV": 0.91, "0 to 0.3 eV": 0.58, "0 to 1.5 eV": 0.74}, "shares_at_the_fermi_level_percent": {"Zr 4d": 77, "Cr 3d": 10, "Sb 5p": 3, "the rest": 10}, "states_at_the_fermi_level_per_eV_per_atom_of_its_element": {"Zr 4d": 0.84, "Cr 3d": 0.68, "Sb 5s": 0.006, "Sb 5p": 0.087}}, "ground_state": {"method": "r²SCAN", "program": "our DFT code", "energy_above_hull_meV_per_atom": 28, "magnetic_order": "antiferromagnetic", "kind_of_order_is_decided_in_this_method": false}, "notes_on_the_results": {"notes": ["Within 1.5 eV of the Fermi level the density of states, per eV and atom and averaged over about 0.1 eV, is highest (1.48) at −1.35 eV. It stays above half of that from −1.73 to −0.03 eV, which reaches beyond those 1.5 eV. Within 1.5 eV of the Fermi level it is lowest (0.56) at +0.15 eV.", "The remaining notes are on the crystal's structure and ground state.", "The magnetic order is undecided, since the lowest states are too close to rank with confidence."]}, "run_times": {"this_property": ["Our DFT code, r²SCAN single point with density of states (18 atoms, 150 k-points, 765-point k-mesh for the density of states, spin-polarised): 3.3 min on 16 vCPUs (AMD EPYC)."]}}